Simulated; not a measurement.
{"formula": "Ba2Au3Ga5", "space_group": "Ibam", "property": "plasma frequency and Fermi velocity", "method": {"name": "r²SCAN", "program": "The DFT code and BoltzTraP2 26.3.1", "known_error": "In our tests on 28 metals, its plasma frequencies missed the measured ones by 13% in the median and were mostly too high, most of all in the magnets Fe and FeSn, at 1.7 and 2.6 times the measured."}, "notes": ["BoltzTraP2 interpolated the bands from 4017 irreducible k-points. The sums over the Fermi surface are at 300 K, without spin–orbit coupling. The plasma frequency is Drude's, unscreened. All electrons are taken to have one mean free path λ, which isn't calculated. Correlations that make electrons heavier are left out."], "structure": {"cell": {"a": 10.828, "b": 12.939, "c": 6.459}, "sites": [["Ba", "8j", 0.2461, 0.3746, 0], ["Au", "4a", 0, 0, 0.25], ["Au", "8j", 0.1215, 0.6269, 0], ["Ga", "4b", 0.5, 0, 0.25], ["Ga", "8g", 0, 0.2448, 0.25], ["Ga", "8j", 0.1309, 0.1243, 0]], "relaxed_in": "r²SCAN", "starting_structure": "a calculated one from the Open Quantum Materials Database"}, "values": {"plasma_frequency_eV": 3.61, "rms_fermi_velocity_1e5_m_per_s": 5.05, "resistivity_times_mean_free_path_1e-16_ohm_m2": 20.7, "lowest_plasma_frequency_eV": 3.08, "highest_plasma_frequency_eV": 4.0, "resistivity_times_mean_free_path_along_best_axis_1e-16_ohm_m2": 16.1, "resistivity_times_mean_free_path_along_worst_axis_1e-16_ohm_m2": 29.2}, "ground_state": {"method": "r²SCAN", "program": "dft", "energy_above_hull_meV_per_atom": 7, "magnetic_order": "none"}, "notes_on_the_results": {"notes": ["The plasma frequency is 4.00 eV along c, 3.69 along b and 3.08 along a, with a root mean square of 3.61. On their own k-mesh, these sums have 0.44 states per eV and atom at the Fermi level.", "The resistivity times λ is 16.1 × 10⁻¹⁶ Ω m² along c, 20.7 along b and 29.2 along a, with a harmonic mean of 20.7."]}, "run_times": {"this_property": ["r²SCAN single point with band energies, 16 runs (20 atoms, 96 k-points): from 22 s (bands at 38 k-points) to 2.9 min (bands at 803 k-points) on 16 vCPUs, summing to 21 min.", "BoltzTraP2, band interpolation and Boltzmann transport, 5 runs (20 atoms, 9 bands): from 2 s (38 irreducible k-points) to 17 s (1,408 irreducible k-points) on 4 vCPUs (AMD EPYC), summing to 31 s.", "BoltzTraP2, band interpolation and Boltzmann transport (20 atoms, 9 bands, 4,017 irreducible k-points): 47 s on 32 vCPUs (AMD EPYC).", "Together these used 6.1 vCPU-hours."]}}